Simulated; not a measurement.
{"formula": "CsMnI3", "space_group": "P6_3/mmc", "property": "magnetic ground state among collinear orders", "method": {"name": "r²SCAN+U+rVV10 (U = 1.7 eV on Mn)", "program": "dft", "known_error": "On oxides and halides with a U in our tests, it told rightly whether a magnet has a net moment or is an antiferromagnet in 158 of 184, missed measured ordered moments by 0.3 μB on average, and gave an order to 10 of 11 that really have none. Its competing phases and elements may have used one too. Put on one zero, their energies agreed within 0.13 meV per atom in nine of ten, but about one magnetic run in fifty ended in another state."}, "notes": ["The moments are spins alone, and a site's is that within a sphere whose radius is about 0.4 of its atom's shortest bond.", "The values with spin–orbit coupling rest on a further run, with no atom moved and the spins started along c. All the others leave it out.", "In our tests on five chlorides and bromides, the gap in r²SCAN with a U was up to 1.5 eV too narrow.", "With spin–orbit coupling a gap in r²SCAN+U+rVV10 is usually too narrow, so it needn't be nearer the real one than the gap without."], "caution": "Some of these results are doubtful; see the notes after them.", "values": {"magnetic_order": "antiferromagnetic", "kind_of_order_is_decided_in_this_method": true, "net_moment_μB_per_formula_unit": 0.0, "site_moments_μB": {"Mn": [4.6, -4.6]}, "with_spin_orbit": {"sizes_of_spin_moments_μB": {"Mn": 4.6}}, "without_it_on_the_same_k_points": {"sizes_of_spin_moments_μB": {"Mn": 4.6}}, "list_of_orders": [{"order": "the ground state's order (spins opposed in all of the Mn–Mn pairs at 3.46 Å and 2/3 at 8.16 Å)", "energy_meV_per_magnetic_atom": -23}, {"order": "spins opposed in all of the Mn–Mn pairs at 3.46 Å and none at 8.16 Å", "energy_meV_per_magnetic_atom": -22}, {"order": "spins opposed in half of the Mn–Mn pairs at 3.46 Å and 2/3 at 8.16 Å", "energy_meV_per_magnetic_atom": -12.8}, {"order": "spins opposed in half of the Mn–Mn pairs at 3.46 Å and none at 8.16 Å", "energy_meV_per_magnetic_atom": -11.5}, {"order": "parallel spins", "energy_meV_per_magnetic_atom": 0}]}, "structure": {"cell": {"a": 8.157, "c": 6.883}, "sites": [["Cs", "2c", "1/3", "2/3", 0.25], ["Mn", "2a", 0, 0, 0], ["I", "6h", 0.8341, 0.6682, 0.25]], "relaxed_in": "r²SCAN+U+rVV10 (U = 1.7 eV on Mn)", "starting_structure": "a measured one from the Crystallography Open Database"}, "measured": ["The measured magnetic order is antiferromagnetic, by neutron scattering, at low temperature (Ajiro et al., Journal of the Physical Society of Japan, 1990).", "The measured ordered moment of its Mn atoms is 3.7 μB, at a low temperature, by neutron scattering (quoted by Collins and Petrenko, arXiv:cond-mat/9706153, 1997).", "A real order can be non-collinear, or repeat over a longer distance than any of the few arrangements that are calculated.", "An ordered moment that is measured by neutrons includes the orbital part, and in an antiferromagnet is lowered by zero-point fluctuations of the spins, while a calculated one is the spin within a sphere."], "ground_state": {"method": "r²SCAN+U+rVV10", "program": "dft", "energy_above_hull_meV_per_atom": 0}, "notes_on_the_results": {"notes": ["By their coarse meshes of k-points, the list's energies can be several meV off.", "Spins are opposed in all of the Mn–Mn pairs at 3.44 Å. The spins form alternating (102) layers, 3.1 Å apart.", "This is the lowest state found from six collinear starts. The list's distances and energies, per Mn, are from rougher runs with fewer k-points, on the structure relaxed from parallel spins. With the two compared states relaxed and with the full k-points, this state lies 23 meV per Mn below parallel spins. The list leaves out further states, from −2.0 up.", "The ground state's band edges weren't searched for again with spin–orbit coupling, so its gap with that may be too wide."]}}